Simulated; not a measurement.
{"formula": "LiScPu2O8", "space_group": "Cmmm", "property": "band gap", "method": {"name": "HSE06, without phonons or spin–orbit coupling", "program": "dft", "known_error": "We have no test on such magnets, and in our tests on four magnetic dioxides of actinides HSE06 missed the measured gap by 0.3 eV on average."}, "notes": ["Whether the gap is direct is judged in the zone of the magnetic cell, which is twice as large as the crystal's primitive cell and folds its bands.", "Spin–orbit coupling, which is left out, splits a partly filled f shell, and may change this gap markedly.", "The remaining notes are on the crystal's structure and ground state.", "A partly filled 5f shell has several states in r²SCAN, and a calculation can end in one that is up to 0.1 eV per atom above the lowest, with another gap and another ranking of the magnetic orders.", "r²SCAN puts the filled 5f levels of plutonium too high and the empty ones too low, so the real gap may be much wider than r²SCAN's, as it was by 1.5 to 2 eV in our tests of three dioxides.", "r²SCAN can choose the wrong magnetic order, or give one to a crystal that really has none."], "caution": "The crystal's structure or ground state is in some doubt; see the notes after the results.", "values": {"band_gap_eV": 2.33, "gap_type": "indirect", "least_direct_gap_eV": 2.37, "band_gap_with_spin_orbit_eV": null}, "structure": {"cell": {"a": 6.534, "b": 6.748, "c": 6.869}, "sites": [["Li", "2a", 0, 0, 0], ["Sc", "2d", 0, 0, 0.5], ["Pu", "4l", 0, 0.5, 0.2457], ["O", "4i", 0, 0.3112, 0], ["O", "4j", 0, 0.3033, 0.5], ["O", "8o", 0.2082, 0, 0.2562]], "relaxed_in": "r²SCAN", "starting_structure": "a calculated one from the Alexandria database"}, "ground_state": {"method": "r²SCAN", "program": "dft", "energy_above_hull_meV_per_atom": 66, "band_gap_eV": 0.62, "band_gap_with_spin_orbit_eV": 0.58, "magnetic_order": "antiferromagnetic"}, "notes_on_the_results": {"notes": ["HSE06 with spin–orbit coupling isn't set up here for magnets. The change that the coupling makes in r²SCAN would leave a gap of 2.29 eV, but what it does to this partly filled shell there needn't hold in HSE06.", "The remaining notes are on the crystal's structure and ground state.", "The ground state's moments on plutonium are the spins alone, without the orbital moments that spin–orbit coupling brings. The real moments on plutonium, and their order, may be quite different, or they may vanish.", "In its magnetic order, a distortion strains the crystal by up to 0.7% and shifts atoms by up to 0.04 Å, which is averaged out in the structure that is given."]}, "run_times": {"this_property": ["HSE06 single point with band energies, 2 runs (24 atoms, 30 k-points, bands at 9 k-points, spin-polarised): 12 to 25 min each on 16 vCPUs (Intel Xeon).", "PBEsol+U single point, 2 runs (24 atoms, 12 k-points, spin-polarised): 23 to 35 s each on 4 vCPUs (Intel Xeon).", "PBEsol+U search for the lowest filling of the orbitals (24 atoms, 12 k-points, spin-polarised, light settings): 5.4 min on 4 vCPUs (Intel Xeon).", "Together these used 10 vCPU-hours."]}}